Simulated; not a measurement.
{"material": "amorphous SiO₂/largely crystalline HfO₂ with an oxide layer of 75% Y and 25% W", "family": "dipole layers between amorphous silica and largely crystalline hafnia", "design": {"dopant": "Y", "codopant": "W", "share": 25}, "added_cations_1e14_per_cm2": {"W": 1.81, "Y": 5.44}, "method": "Learned potentials made this structure. NEP89 quenched the two films, and PET-MAD relaxed them, and then, with every mass set to 25 u, melted the middle of the stack at 5000 K, held it at 3200 K for 4.5 ps, cooled it to 1400 K in 9 ps and then to 100 K, and relaxed it. r²SCAN at 500 eV (PAW, Γ point, dipole correction) then relaxed it for up to 12 steps, towards 0.12 eV/Å. Atoms tagged 0 stayed where the potentials put them, and those tagged 2 moved as one body. The undoped stacks' and crystalline oxides' values were calculated beforehand in the DFT code, with the same PAW files. A threshold shift is the vacuum step of a blank, which is the same stack with a layer of HfO₂, less this stack's.", "check_against_measurements": "This method missed its check: for six elements, differences between mean shifts were 0.32 V off, where 0.25 was allowed and predicting no change gives 0.44. That supports a large change's direction, and not its size. The other quantities are unchecked. No measured shift was compared for W. Measured with Y alone, in other stacks: −0.14 V for 0.1 nm of its oxide, and −0.22 V for 0.7 nm (Zheng et al., IEEE Transactions on Electron Devices, 2022).", "limits": "There is no silicon channel, gate metal or fixed charge, and the layer was put at the interface by hand. The potentials have no explicit long-range electrostatics. PET-MAD's energies favour large dipoles more than r²SCAN's do, so it probably exaggerates differences between layers. The slab's free faces can set its gap. The melt's height is fixed by an assumed volume for each oxide, which the added thickness mostly repeats.", "note": "This is one small glass. Its step scatters from glass to glass by 0.6 to 1.2 V, depending on the layer, so only the mean of many is a prediction. A state's shares are as the DFT code divides it among the atoms, and another division would give other shares.", "zero_of_the_shifts": "The blank only adds HfO₂ to HfO₂, which should shift nothing, yet its vacuum step lies 0.26 ± 0.05 V from that of the stack with no layer, for an unknown cause. So the zero of these shifts is unsure by about that much, and those from the blank were mostly more negative than the measured ones.", "threshold_shift_of_all_cells_V": {"mean": -0.401, "standard_error": 0.072, "cells": 128, "mean_from_the_stack_with_no_layer": -0.137}, "r2SCAN": {"vacuum_step_hafnia_less_silica_eV": 0.006, "slab_gap_eV": 2.97, "highest_filled_state_shares": {"O": 0.95, "Si": 0.0, "Hf": 0.04, "Y": 0.01, "W": 0.0}, "lowest_empty_state_shares": {"O": 0.4, "Si": 0.01, "Hf": 0.0, "Y": 0.03, "W": 0.56}, "threshold_shift_V": -1.357, "largest_force_left_eV_per_angstrom": 0.082, "dopants": {"W": {"effective_coordination_number": 4.41, "oxygen_bond_angstrom": 1.828, "share_of_its_oxygens_on_Si": 0.2, "share_of_its_oxygens_on_Hf": 0.4}, "Y": {"effective_coordination_number": 5.11, "oxygen_bond_angstrom": 2.233, "share_of_its_oxygens_on_Si": 0.12, "share_of_its_oxygens_on_Hf": 0.72}}, "Si_O_Si_bridges": 46, "oxygens_on_one_Si": 4, "O_O_bonds": 0}, "structure_from_the_learned_potentials": {"cell_angstrom": [10.5, 10.5, 29.0], "elements": "O O O O Si O O Si O Si O Si O O O O O Si Si O O Si Si Si O Si O O O Si O O O Si Si O O O Si O Si O O Si O Si O O Si O O O O O Si O O O O O O Si O Si Si O O O Si O O Si O O Hf O O O O O Hf O Hf Hf O O O Hf Hf O Hf Hf O O Hf Hf O O O O O O O O O Hf O O Hf Hf O O O O O O O Hf O O O Hf Hf Hf O Hf Hf O O O Hf O O O Hf O O O Hf O Hf O Hf O O Y Y O O O O Y Y Y W O W O O O O Y O O O O O", "tags": "11101010110011101010101001111111010100000111000000000001100111001111000111221212221211212222211111112212122121221211212111211122221221122111212211111111111111111111111", "positions_angstrom": [[2.849, 5.627, 11.199], [7.793, 8.161, 9.553], [9.695, 1.947, 11.86], [5.884, 2.443, 5.291], [0.752, 1.585, 11.479], [0.564, 1.267, 5.206], [7.099, 2.19, 12.024], [8.22, 1.629, 8.091], [8.903, 5.952, 9.056], [4.039, 5.197, 10.141], [4.979, 0.571, 7.056], [3.121, 4.092, 7.473], [5.42, 2.213, 14.242], [0.575, 9.162, 9.577], [9.733, 7.89, 14.486], [8.508, 2.124, 5.051], [9.246, 9.152, 11.499], [9.2, 8.319, 5.668], [1.586, 8.193, 8.77], [8.0, 7.351, 5.062], [5.633, 1.15, 9.5], [5.835, 0.018, 8.309], [8.009, 8.148, 11.167], [1.862, 1.843, 8.568], [3.276, 1.653, 5.422], [4.463, 7.778, 8.849], [8.378, 1.915, 9.641], [3.217, 4.957, 8.791], [0.178, 5.246, 11.13], [1.418, 6.288, 10.856], [8.361, 4.121, 10.944], [1.244, 6.695, 9.306], [7.012, 6.582, 7.339], [9.134, 5.447, 10.562], [3.934, 6.487, 5.96], [3.082, 8.483, 9.344], [9.583, 1.3, 7.288], [5.411, 6.386, 5.266], [4.66, 1.943, 6.24], [0.157, 7.94, 5.019], [6.974, 6.236, 5.738], [0.989, 10.466, 11.806], [4.59, 1.58, 11.788], [8.39, 2.51, 11.128], [1.915, 0.639, 7.476], [9.534, 1.0, 5.684], [1.792, 3.168, 7.605], [2.84, 7.321, 5.101], [8.152, 7.243, 8.299], [7.395, 0.229, 7.903], [2.162, 9.77, 5.215], [4.149, 7.168, 7.402], [7.429, 4.682, 5.419], [3.195, 5.057, 6.186], [1.643, 8.293, 5.598], [4.826, 3.791, 10.432], [4.927, 6.556, 9.853], [9.048, 9.944, 5.417], [7.467, 2.858, 7.333], [8.679, 6.645, 11.618], [3.213, 1.906, 9.468], [5.852, 1.536, 12.796], [4.41, 3.12, 7.33], [1.981, 0.748, 5.831], [4.58, 2.139, 10.26], [0.799, 1.767, 9.813], [5.5, 9.008, 8.709], [1.645, 2.436, 12.479], [7.337, 3.072, 5.725], [9.196, 7.953, 7.271], [1.437, 8.235, 7.195], [0.33, 9.144, 11.184], [0.19, 0.074, 16.412], [10.474, 5.79, 19.618], [2.167, 0.514, 23.553], [0.415, 6.913, 23.978], [7.372, 3.234, 20.273], [2.171, 9.761, 21.969], [8.447, 7.146, 17.579], [5.668, 9.768, 21.966], [9.166, 0.515, 23.551], [5.668, 7.241, 22.166], [9.49, 0.015, 19.839], [5.667, 0.518, 23.55], [7.343, 0.457, 19.658], [5.443, 6.33, 18.832], [5.667, 1.991, 22.16], [5.842, 9.664, 19.806], [7.418, 8.355, 22.449], [7.418, 4.472, 23.923], [5.667, 5.767, 23.554], [0.419, 3.1, 22.451], [3.919, 4.472, 23.926], [1.81, 3.268, 18.272], [10.096, 6.382, 13.479], [2.549, 10.076, 19.853], [5.705, 3.665, 18.183], [0.179, 8.645, 20.367], [3.881, 3.896, 20.225], [7.807, 5.751, 19.918], [0.418, 4.47, 23.923], [9.168, 7.236, 22.157], [2.276, 1.755, 16.12], [7.421, 6.915, 23.976], [4.238, 0.51, 19.684], [7.418, 3.105, 22.449], [2.168, 7.233, 22.163], [7.314, 0.101, 16.093], [3.916, 8.353, 22.453], [9.174, 4.243, 19.803], [7.418, 9.723, 23.924], [0.416, 9.72, 23.92], [7.475, 8.408, 20.384], [2.168, 1.984, 22.162], [2.669, 9.179, 18.05], [5.69, 8.724, 18.062], [3.915, 6.913, 23.981], [5.842, 4.7, 19.854], [9.169, 1.986, 22.162], [9.325, 1.768, 18.588], [10.32, 3.177, 15.969], [1.944, 4.564, 19.816], [3.917, 3.104, 22.451], [3.023, 6.399, 14.967], [6.679, 8.344, 11.928], [9.092, 7.385, 19.504], [2.167, 5.764, 23.555], [5.667, 4.519, 21.968], [3.917, 1.664, 23.977], [3.919, 9.722, 23.926], [0.532, 1.815, 17.431], [7.416, 1.665, 23.975], [9.165, 9.764, 21.966], [2.603, 6.0, 18.648], [3.807, 7.476, 18.336], [9.168, 4.513, 21.965], [0.417, 1.662, 23.981], [0.382, 3.309, 20.428], [6.504, 6.981, 17.029], [4.536, 9.935, 15.272], [9.167, 5.766, 23.549], [7.59, 2.593, 15.795], [0.418, 8.35, 22.448], [2.17, 4.512, 21.97], [4.13, 7.026, 13.55], [1.54, 3.32, 14.495], [3.717, 3.25, 17.224], [6.993, 8.04, 15.44], [8.697, 4.119, 17.771], [5.151, 1.5, 16.907], [9.123, 4.874, 14.346], [7.164, 2.059, 18.209], [5.686, 8.392, 13.79], [2.246, 9.886, 16.043], [5.79, 0.723, 15.43], [3.148, 4.396, 15.502], [8.488, 4.085, 15.949], [7.095, 5.246, 16.034], [6.252, 0.11, 13.462], [0.936, 7.646, 11.749], [1.928, 7.908, 15.504], [9.006, 8.979, 16.242], [9.212, 9.284, 18.427], [3.92, 8.431, 20.284], [4.428, 6.898, 16.449], [0.946, 0.628, 19.261], [1.318, 5.554, 13.921]]}, "structure_after_r2SCAN": {"cell_angstrom": [10.5, 10.5, 29.0], "elements": "O O O O Si O O Si O Si O Si O O O O O Si Si O O Si Si Si O Si O O O Si O O O Si Si O O O Si O Si O O Si O Si O O Si O O O O O Si O O O O O O Si O Si Si O O O Si O O Si O O Hf O O O O O Hf O Hf Hf O O O Hf Hf O Hf Hf O O Hf Hf O O O O O O O O O Hf O O Hf Hf O O O O O O O Hf O O O Hf Hf Hf O Hf Hf O O O Hf O O O Hf O O O Hf O Hf O Hf O O Y Y O O O O Y Y Y W O W O O O O Y O O O O O", "tags": "11101010110011101010101001111111010100000111000000000001100111001111000111221212221211212222211111112212122121221211212111211122221221122111212211111111111111111111111", "positions_angstrom": [[2.814, 5.637, 11.187], [7.766, 8.192, 9.513], [9.668, 2.022, 11.85], [5.884, 2.443, 5.291], [0.724, 1.656, 11.463], [0.564, 1.267, 5.206], [7.041, 2.287, 11.95], [8.22, 1.629, 8.091], [8.914, 5.978, 9.042], [4.011, 5.21, 10.142], [4.979, 0.571, 7.056], [3.121, 4.092, 7.473], [5.299, 2.379, 14.124], [0.574, 9.222, 9.54], [9.594, 8.124, 14.401], [8.508, 2.124, 5.051], [9.215, 9.224, 11.432], [9.2, 8.319, 5.668], [1.581, 8.221, 8.772], [8.0, 7.351, 5.062], [5.637, 1.162, 9.481], [5.835, 0.018, 8.309], [7.959, 8.234, 11.129], [1.862, 1.843, 8.568], [3.276, 1.653, 5.422], [4.451, 7.788, 8.849], [8.385, 1.942, 9.63], [3.204, 4.967, 8.782], [0.142, 5.312, 11.126], [1.394, 6.336, 10.88], [8.334, 4.179, 10.906], [1.243, 6.733, 9.32], [7.012, 6.582, 7.339], [9.111, 5.507, 10.564], [3.934, 6.487, 5.96], [3.08, 8.516, 9.33], [9.583, 1.3, 7.288], [5.411, 6.386, 5.266], [4.66, 1.943, 6.24], [0.157, 7.94, 5.019], [6.974, 6.236, 5.738], [0.95, 10.535, 11.783], [4.553, 1.569, 11.742], [8.366, 2.575, 11.105], [1.915, 0.639, 7.476], [9.534, 1.0, 5.684], [1.792, 3.168, 7.605], [2.84, 7.321, 5.101], [8.152, 7.243, 8.299], [7.395, 0.229, 7.903], [2.162, 9.77, 5.215], [4.149, 7.168, 7.402], [7.429, 4.682, 5.419], [3.195, 5.057, 6.186], [1.643, 8.293, 5.598], [4.805, 3.801, 10.405], [4.904, 6.566, 9.849], [9.048, 9.944, 5.417], [7.467, 2.858, 7.333], [8.623, 6.733, 11.569], [3.215, 1.892, 9.442], [5.812, 1.64, 12.754], [4.41, 3.12, 7.33], [1.981, 0.748, 5.831], [4.574, 2.148, 10.234], [0.785, 1.805, 9.793], [5.491, 9.009, 8.689], [1.638, 2.525, 12.418], [7.337, 3.072, 5.725], [9.196, 7.953, 7.271], [1.437, 8.235, 7.195], [0.301, 9.218, 11.142], [-0.004, 0.355, 16.224], [10.278, 6.135, 19.437], [1.94, 0.856, 23.362], [0.187, 7.255, 23.787], [7.165, 3.573, 20.082], [1.943, 10.103, 21.778], [8.279, 7.455, 17.423], [5.44, 10.11, 21.775], [8.939, 0.857, 23.36], [5.44, 7.583, 21.976], [9.244, 0.35, 19.672], [5.44, 0.86, 23.359], [7.095, 0.788, 19.47], [5.235, 6.664, 18.664], [5.44, 2.333, 21.969], [5.607, 9.984, 19.616], [7.191, 8.697, 22.258], [7.19, 4.815, 23.732], [5.439, 6.11, 23.364], [0.191, 3.442, 22.26], [3.691, 4.814, 23.735], [1.556, 3.596, 18.097], [10.017, 6.627, 13.414], [2.296, 10.345, 19.656], [5.538, 4.03, 17.985], [-0.023, 8.986, 20.182], [3.657, 4.228, 19.987], [7.593, 6.097, 19.724], [0.19, 4.812, 23.732], [8.94, 7.578, 21.966], [2.104, 2.015, 16.018], [7.193, 7.257, 23.786], [3.968, 0.8, 19.49], [7.191, 3.447, 22.258], [1.94, 7.576, 21.972], [7.145, 0.414, 16.112], [3.689, 8.695, 22.262], [8.962, 4.592, 19.631], [7.19, 10.065, 23.734], [0.188, 10.062, 23.729], [7.252, 8.753, 20.191], [1.94, 2.326, 21.971], [2.419, 9.457, 17.842], [5.466, 9.04, 17.874], [3.688, 7.255, 23.79], [5.633, 5.034, 19.674], [8.941, 2.329, 21.971], [9.114, 2.074, 18.42], [10.144, 3.441, 15.803], [1.704, 4.906, 19.619], [3.689, 3.446, 22.26], [2.92, 6.617, 14.799], [6.626, 8.484, 11.867], [8.89, 7.728, 19.349], [1.939, 6.106, 23.364], [5.439, 4.861, 21.777], [3.689, 2.006, 23.786], [3.691, 10.064, 23.736], [0.332, 2.089, 17.284], [7.189, 2.007, 23.784], [8.937, 10.106, 21.776], [2.416, 6.287, 18.394], [3.605, 7.791, 18.124], [8.941, 4.855, 21.774], [0.19, 2.004, 23.79], [0.154, 3.645, 20.239], [6.346, 7.254, 16.899], [4.36, 10.181, 15.155], [8.94, 6.108, 23.358], [7.405, 2.891, 15.632], [0.191, 8.692, 22.258], [1.942, 4.854, 21.779], [4.012, 7.173, 13.338], [1.442, 3.523, 14.407], [3.521, 3.54, 17.177], [6.818, 8.363, 15.336], [8.534, 4.438, 17.592], [4.952, 1.792, 16.797], [8.975, 5.126, 14.166], [6.978, 2.395, 18.037], [5.513, 8.586, 13.692], [2.03, 10.16, 15.828], [5.619, 0.947, 15.386], [3.027, 4.626, 15.398], [8.327, 4.369, 15.777], [6.954, 5.556, 15.839], [6.251, 0.262, 13.463], [0.903, 7.73, 11.714], [1.838, 8.171, 15.228], [8.811, 9.288, 16.094], [8.997, 9.612, 18.267], [3.69, 8.726, 20.08], [4.298, 7.186, 16.249], [0.722, 0.941, 19.086], [1.22, 5.74, 13.798]]}, "run_times": ["melt and quench of 2 cells with the learned potential PET-MAD, 64 runs (167 atoms): 2,083 to 6,681 s each on 4 vCPUs (AMD EPYC, Intel Xeon).", "r²SCAN relaxation, 128 runs (167 atoms): 107 to 625 s each on 16 vCPUs (AMD EPYC, Intel Xeon).", "HSE06 single point, 4 runs (167 atoms): 434 to 575 s each on 16 vCPUs (AMD EPYC)."]}